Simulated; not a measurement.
{"formula": "Cs2MnV2O6Br2", "space_group": "Cmm2", "property": "surface energy and band edges", "of": {"face": "(0 0 1)", "terminations": ["2 O, with 2 O at 0.08 Å and MnBr at 0.50 Å beneath it as cut", "2 Cs, with Br at 0.41 Å beneath it as cut"]}, "method": {"name": "r²SCAN+U (U = 1.7 eV on Mn and 1 eV on V) on a slab", "program": "dft"}, "notes": ["The cut breaks 15.8 Cs–O (3.33 to 3.66 Å), 3.9 Cs–Br (3.62 Å) and 2.0 Mn–Br (3.09 Å) bonds per nm², for the two new faces together.", "The slab's two sides differ, so its energy and stress are their means, and any pair of numbers is in the order of the terminations.", "With a U, the d or f electrons at a face may have several states, and no other was sought.", "The slab is bare and stoichiometric. A learned potential (PET-OMat) chose its cut.", "The remaining notes are on the crystal's structure and ground state.", "In our tests on oxides of divalent Mn or Ni, the gap in r²SCAN with a U was mostly too narrow, by up to 1.8 eV.", "r²SCAN+U can choose the wrong magnetic order, or give one to a crystal that really has none."], "caution": "Some of these results are doubtful; see the notes after them.", "structure": {"cell": {"a": 5.671, "b": 17.862, "c": 5.724}, "sites": [["Cs", "4e", 0, 0.3656, 0], ["Mn", "2a", 0, 0, 0.467], ["V", "4e", 0, 0.1999, 0.4943], ["O", "4c", 0.25, 0.25, 0.3833], ["O", "4e", 0, 0.1117, 0.3972], ["O", "4e", 0, 0.2018, 0.7769], ["Br", "2a", 0, 0, 0.9275], ["Br", "2b", 0, 0.5, 0.4745]], "relaxed_in": "r²SCAN+U (U = 1.7 eV on Mn and 1 eV on V)", "starting_structure": "a calculated one from the Materials Project", "slab": {"atoms": 78, "thickness_A": 17.2, "surface_cell": {"a": 9.37, "b": 11.34, "gamma": 107.6}}}, "values": {"mean_surface_energy_J_per_m2": null, "ionisation_energy_eV": null, "electron_affinity_eV": null}, "ground_state": {"method": "r²SCAN+U", "program": "dft", "energy_above_hull_meV_per_atom": 11, "magnetic_order": "antiferromagnetic"}, "notes_on_the_results": {"notes": ["Those differ slightly, which adds to the error of any difference between the runs, and can by itself fail a check.", "As cut, the slab has an electric field inside, from a polar cut or from charge that passes between its sides, and it wasn't relaxed. Another termination of this face needn't have one. Such a field tilts a slab's levels, and makes its energy depend on its thickness. So its figures are unreliable, and none is given as a value."], "on_the_method": {"known_error": "None applies, since it gives no value."}}, "run_times": {"this_property": ["The learned potential PET-OMat, first guess at the structure, which DFT may not use (26 atoms): 14 s on 4 vCPUs (Intel Xeon).", "The learned potential PET-OMat, screening and relaxations of candidate slabs, 8 runs: from 6 s (at most 96 atoms) to 6.6 min (at most 96 atoms, 8 faces) on 16 vCPUs, summing to 25 min.", "r²SCAN+U single point, 19 runs (spin-polarised): from 14 s (26 atoms, 30 k-points) to 10 min (156 atoms, 4 k-points, cell with vacuum) on 16 vCPUs, summing to 59 min.", "r²SCAN+U single point, 4 runs (spin-polarised, cell with vacuum): from 11 min (130 atoms, 25 k-points) to 30 min (156 atoms, 20 k-points) on 32 vCPUs (Intel Xeon), summing to 89 min.", "r²SCAN+U relaxation in a fixed cell, 3 runs (4 k-points, spin-polarised, cell with vacuum): from 2.6 min (52 atoms, 13 steps) to 4.5 min (52 atoms, 15 steps) on 16 vCPUs (Intel Xeon), summing to 11 min.", "r²SCAN+U single point with band energies (78 atoms, 9 k-points, bands at 20 k-points, spin-polarised, cell with vacuum): 3.7 min on 16 vCPUs (Intel Xeon).", "r²SCAN+U single point with band energies (26 atoms, 12 k-points, bands at 1 k-point, spin-polarised): 15 s on 4 vCPUs (AMD EPYC).", "HSE06 single point with band energies (26 atoms, 12 k-points, bands at 3 k-points, spin-polarised): 2.1 min on 16 vCPUs (Intel Xeon).", "HSE06 single point (52 atoms, 4 k-points, spin-polarised, cell with vacuum): 2.9 min on 16 vCPUs (Intel Xeon).", "r²SCAN+U single point, with its SCF unconverged (78 atoms, 6 k-points, spin-polarised, cell with vacuum): 20 min on 16 vCPUs (Intel Xeon).", "r²SCAN+U single point, 4 runs (78 atoms, spin-polarised, cell with vacuum): from 10 min (6 k-points) to 74 min (30 k-points) on 32 vCPUs (Intel Xeon), summing to 2.8 h.", "Together these used 171 vCPU-hours.", "These runs were for 9 cuts of its faces together."]}}